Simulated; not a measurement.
{"formula": "Ti2FeNiPt2Al2", "space_group": "P-4m2", "property": "altermagnetism and spin splitting", "method": {"name": "r²SCAN", "program": "dft", "known_error": "Its classing of a given order agreed with a second analysis for all 137 antiferromagnets in our tests, so it is as sure as the calculated order and structure."}, "notes": ["In the calculated order, spins are opposed in all of the Fe–Fe pairs at 4.28 Å and in none at 6.06 Å. The real crystal's pattern can be another.", "The values leave out spin–orbit coupling.", "The remaining notes are on the crystal's structure and ground state.", "r²SCAN can give a metal moments that are too large, or that the real one lacks, and can choose the wrong order."], "values": {"is_altermagnet": false, "largest_spin_moment_within_a_sphere_μB": 2.14}, "structure": {"cell": {"a": 4.282, "c": 6.075}, "sites": [["Ti", "2g", 0, 0.5, 0.2488], ["Fe", "1a", 0, 0, 0], ["Ni", "1c", 0.5, 0.5, 0.5], ["Pt", "1b", 0.5, 0.5, 0], ["Pt", "1d", 0, 0, 0.5], ["Al", "2g", 0, 0.5, 0.7489]], "relaxed_in": "r²SCAN", "starting_structure": "a calculated one from the Open Quantum Materials Database"}, "ground_state": {"method": "r²SCAN", "program": "dft", "energy_above_hull_meV_per_atom": 0, "magnetic_order": "antiferromagnetic"}, "notes_on_the_results": {"notes": ["It isn't an altermagnet, since a translation takes one spin's atoms to the other's, which makes the two spins' bands the same at every k-point. None of the orders that were searched is one."]}}